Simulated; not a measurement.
{"formula": "ScAl", "space_group": "Pm-3m", "property": "relaxed structure and ground state", "method": {"name": "vdW-DF3-opt2", "program": "VASP 6.6.1", "in_general": "The crystal is relaxed with density functional theory in VASP, a plane-wave PAW code, using vdW-DF3-opt2, a nonlocal van der Waals functional, with spin. DFT starts from a learned potential's guess (PET-MAD or PET-OMat) where that lies near the starting structure, and from the starting structure too where the guess goes far. A few collinear magnetic orders are tried wherever a moment survives, and the relaxation keeps the starting symmetry unless such an order lowers it. All this is at 0 K, for perfectly ordered crystals, without zero-point energy, spin–orbit coupling or a Hubbard U. VASP gives the energies, forces and stresses, and our own optimiser moves the atoms and the cell, with the stress corrected for the finite cutoff."}, "values": {"volume_Å3_per_atom": 18.89, "density_g_per_cm3": 3.16, "formation_energy_eV_per_atom": -0.475, "band_gap_eV": 0.0, "magnetic_order": "none"}, "structure": {"cell": {"a": 3.355}, "sites": [["Sc", "1a", 0, 0, 0], ["Al", "1b", 0.5, 0.5, 0.5]], "relaxed_in": "vdW-DF3-opt2", "starting_structure": "a calculated one from the Materials Project", "before_relaxation": {"space_group": "Pm-3m", "cell": {"a": 3.37}, "sites": [["Sc", "1a", 0, 0, 0], ["Al", "1b", 0.5, 0.5, 0.5]]}}, "notes_on_the_results": {"notes": ["Relaxed ScAl: space group Pm-3m, 2 atoms in the primitive cell, 18.89 Å³ per atom, 3.16 g/cm³", "Neighbours: Sc has 8 Al at 2.91 Å and 6 Sc at 3.36 Å. Al has 8 Sc at 2.91 Å [cube]. The shortest Al–Al distance is 3.36 Å.", "Formation energy: −0.475 eV per atom, from hcp Sc (space group P6_3/mmc) and fcc Al (space group Fm-3m).", "Magnetism: no moments. No lower state came from starting with parallel spins.", "Band gap (vdW-DF3-opt2): none, so it is a metal. The density of states at the Fermi level, averaged over about 0.1 eV, is 0.39 per eV per atom."]}, "run_times": {"this_calculation": ["VASP, vdW-DF3-opt2 single point, 3 runs (2 atoms, light settings): from 13 s (11×11×11 k-mesh) to 15 s (11×11×11 k-mesh, spin-polarised) on 16 vCPUs (AMD EPYC), summing to 42 s.", "The learned potential PET-OMat, finite-difference Hessian to precondition DFT's relaxation, 2 runs (2 atoms): 8 to 9 s each on 4 vCPUs (AMD EPYC).", "VASP, vdW-DF3-opt2 relaxation, 2 runs (2 atoms, 3 steps): 31 s (1,372 k-points) and 33 s (2,916 k-points) on 16 vCPUs (AMD EPYC).", "VASP, vdW-DF3-opt2 single point with band energies (2 atoms, 1,372 k-points, bands at 118 k-points): 24 s on 16 vCPUs (AMD EPYC).", "Together these used 36 vCPU-minutes."]}}